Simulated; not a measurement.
{"material": "CuAl₂ on ZnO(0001)", "family": "contacts to zinc oxide and gallium oxide", "design": {"semiconductor": "ZnO", "face": "(0001)", "contact": "CuAl2"}, "name": "CuAl₂ on ZnO(0001)", "semiconductor": "ZnO", "semiconductor_face": "(0001)", "contact": "CuAl2", "contact_structure": "relaxed from COD 9012196", "contact_space_group": "I4/mcm", "spin": "none, so any magnetic order is left out", "terminating_element": null, "segregated_element": null, "method": "Periodic cells of alternating semiconductor and contact, each with two interfaces and its own orientation of the contact, which takes the strain. The learned potential PET-MAD chose each cell's endings and arrangement. Our DFT code then relaxed all but the semiconductor's middle in r²SCAN (PAW, 480 eV). A barrier joins r²SCAN's Fermi level to the bulk's HSE06 band edges through the electrostatic potential in that middle, with spin–orbit coupling in the valence edge. It is the named face's, and the interface energy is the mean of that face's and the opposite one's. The interface energy is against the bulk semiconductor and the strained contact, whose strain energy is the learned potential's, at the chemical potentials given, which are in the middle of any range that is left free, and against the pure element for any added atoms. That with no reservoir has each cell at the potentials that favour it least, of those that the two crystals allow. A relaxation has settled once its forces are under 0.12 eV/Å and the next step promises under 0.03 eV, or once they are under 0.35 eV/Å and two steps have gained under 0.03 eV.", "check_against_measurements": {"summary": "This method failed its comparison with measurements on such contacts. Against published electron barriers of 28 contacts on ZnO and β-Ga₂O₃, it was 0.57 eV off (root mean square), and 0.28 eV too low on average. The difference between two contacts was 0.75 eV off, which is worse than the 0.25 eV of predicting none, as it makes barriers vary with the metal far more than measured ones do. Compounds and interface energies are unchecked. That comparison came before the search was made to favour stoichiometric faces, and a rerun of most of its cases was still worse than predicting none. The calculated gaps of ZnO and β-Ga₂O₃ are only 2.50 and 4.19 eV, against a measured 3.35 (as quoted in Allen's thesis, University of Canterbury, 2008) and 4.88 (as quoted by Mock et al., Physical Review B 96, 245205, 2017), so hole barriers are probably too low. So these values are this method's, and aren't known to be a real contact's.", "properties": {}}, "notes": ["on this polar face the barrier is rough, as the potential's slope in the semiconductor's middle is followed in a straight line to the face", "every interface is clean and at 0 K; the search lets the outer 3 to 4 Å of each crystal mix, which for a reactive metal can take up most or all of the contact, as that may be only 11 Å thick", "the search is short and can miss the lowest arrangement, and the barriers have no image lowering or band bending", "the k-mesh is shifted to leave out the zone's centre, so states at a band's very edge aren't sampled; a negative barrier means that the Fermi level lies in the band, and its size is rough", "VASP supplied the band edges' small steps from the k-mesh to the true extrema, and the spin–orbit shift", "in choosing the cells, any more or less O than a stoichiometric face has was priced at whichever end of the semiconductor's range of chemical potentials favours it least", "the search could add or remove outer atoms, so the element that meets the contact needn't be the one that usually ends this face"], "caution": "Some of these results are doubtful; see the notes after them.", "electron_barrier_eV": -0.64, "hole_barrier_eV": 3.14, "hse06_band_gap_eV": 2.5, "interface_energy_J_per_m2": -3.52, "interface_energy_with_no_reservoir_J_per_m2": -1.18, "values_are": "means over the cells", "cells_without_a_result": 0, "barrier_standard_error_eV": 0.29, "barrier_standard_error_is": "from these cells' scatter", "chemical_potentials_against_the_elements_eV": {"Zn": -1.64, "O": -1.64, "Cu": -0.24, "Al": -0.12}, "cells": [{"contact_face": "(110)", "contact_strains_percent": [3.1, 1.1], "area_angstrom2": 63.6, "formula": "Al44Cu18O74Zn63", "electron_barrier_eV": -0.93, "hole_barrier_eV": 3.43, "interface_energy_J_per_m2": -3.65, "rough_electron_barrier_at_the_opposite_face_eV": -0.19, "depth_of_the_deepest_atom_whose_bonding_differs_from_the_bulks_angstrom": 5.4, "k_mesh": [4, 4, 1], "largest_force_eV_per_angstrom": 0.102, "relaxation_settled": true, "thickest_mixed_layer_angstrom": 1.1, "contact_atoms": 62, "contact_atoms_over_3.6_angstrom_from_the_semiconductors": 31, "structure_from_the_learned_potential": {"lattice_angstrom": [[-1.619, 8.415, 0.0], [-6.478, -5.61, 0.0], [0.567, -2.484, 40.093]], "species": ["Al", "Al", "Al", "Cu", "Cu", "Cu", "Cu", "Cu", "Cu", "Al", "Al", "Al", "O", "Al", "O", "Al", "Al", "O", "Al", "Al", "O", "O", "O", "O", "O", "O", "Zn", "Zn", "Zn", "Zn", "Zn", "Zn", "Zn", "O", "O", "O", "O", "O", "O", "O", "Zn", "Zn", "Zn", "Zn", "Zn", "Zn", "Zn", "O", "O", "O", "O", "O", "O", "O", "Zn", "Zn", "Zn", "Zn", "Zn", "Zn", "Zn", "O", "O", "O", "O", "O", "O", "O", "Zn", "Zn", "Zn", "Zn", "Zn", "Zn", "Zn", "O", "O", "O", "O", "O", "O", "O", "Zn", "Zn", "Zn", "Zn", "Zn", "Zn", "Zn", "O", "O", "O", "O", "O", "O", "O", "Zn", "Zn", "Zn", "Zn", "Zn", "Zn", "Zn", "O", "O", "O", "O", "O", "O", "O", "Zn", "Zn", "Zn", "Zn", "Zn", "Zn", "Zn", "Zn", "Zn", "Zn", "Zn", "O", "Zn", "Zn", "O", "O", "O", "O", "O", "Zn", "O", "Zn", "Zn", "Zn", "O", "O", "Zn", "Zn", "O", "Zn", "Zn", "O", "O", "O", "O", "Al", "Al", "Al", "O", "O", "O", "O", "O", "O", "O", "O", "O", "Al", "Al", "Al", "Al", "Al", "Al", "Al", "Al", "Al", "Cu", "Cu", "Cu", "Cu", "Cu", "Cu", "Al", "Al", "Al", "Al", "Al", "Al", "Al", "Al", "Al", "Al", "Al", "Al", "Cu", "Cu", "Cu", "Cu", "Cu", "Cu", "Al", "Al", "Al", "Al", "Al", "Al", "Al", "Al", "Al"], "cartesian_positions_angstrom": [[-3.465, 6.07, -15.665], [-6.74, -3.294, -15.538], [-5.194, 1.298, -15.547], [-1.131, -0.07, -14.799], [-3.598, -0.752, -14.774], [-6.018, -0.971, -14.686], [-4.386, 4.032, -14.543], [-6.712, 3.156, -14.518], [-1.919, 4.19, -14.344], [-7.575, 0.899, -14.168], [-2.644, 1.897, -14.059], [-4.55, -2.787, -13.684], [-1.67, 0.799, -12.814], [-3.434, 5.558, -12.772], [-3.997, 1.455, -12.861], [-5.137, 2.772, -12.622], [-6.416, -4.857, -12.461], [-5.877, -3.103, -12.421], [-3.221, -0.103, -12.414], [-7.035, -1.715, -12.133], [-6.518, -0.337, -10.962], [-3.303, 5.653, -10.956], [-4.985, 2.892, -10.842], [-1.518, 2.991, -10.821], [-6.404, -5.505, -10.788], [-3.29, -0.038, -10.654], [-3.189, 1.999, -10.24], [-6.494, 1.652, -10.242], [-1.554, -0.893, -10.118], [-5.193, 4.886, -10.126], [-4.83, -1.304, -10.046], [-1.796, 4.779, -9.961], [-6.159, -3.532, -9.95], [-6.482, 1.817, -8.291], [-3.228, 1.903, -8.276], [-1.598, -0.94, -8.19], [-4.838, 4.664, -8.168], [-4.852, -0.917, -8.106], [-1.648, 4.705, -8.077], [-6.491, -3.747, -8.055], [-4.87, 2.783, -7.582], [-3.224, 0.044, -7.557], [-8.06, 2.772, -7.516], [-1.649, 2.798, -7.485], [-6.461, 0.003, -7.478], [-4.831, -2.8, -7.454], [-3.29, 5.631, -7.45], [-4.851, -2.806, -5.508], [-6.473, 0.004, -5.528], [-3.228, 0.016, -5.581], [-4.865, 2.795, -5.605], [0.01, -0.009, -5.556], [-1.632, 2.809, -5.531], [-3.25, 5.617, -5.51], [-6.486, -3.746, -4.902], [-1.619, 4.679, -4.893], [-4.838, -0.924, -4.899], [-6.471, 1.874, -4.893], [-1.623, -0.918, -4.896], [-3.255, 1.872, -4.899], [-4.858, 4.647, -4.893], [-6.478, -3.74, -2.929], [-1.619, 4.675, -2.929], [-4.858, -0.935, -2.929], [-6.478, 1.87, -2.929], [-1.619, -0.935, -2.929], [-3.239, 1.87, -2.929], [-4.858, 4.675, -2.929], [-4.858, -2.805, -2.296], [-6.478, 0.0, -2.296], [-3.239, 0.0, -2.296], [-4.858, 2.805, -2.296], [0.0, 0.0, -2.296], [-1.619, 2.805, -2.296], [-3.239, 5.61, -2.296], [-4.858, -2.805, -0.316], [-6.478, 0.0, -0.316], [-3.239, 0.0, -0.316], [-4.858, 2.805, -0.316], [0.0, 0.0, -0.316], [-1.619, 2.805, -0.316], [-3.239, 5.61, -0.316], [-6.478, -3.74, 0.316], [-1.619, 4.675, 0.316], [-4.858, -0.935, 0.316], [-6.478, 1.87, 0.316], [-1.619, -0.935, 0.316], [-3.239, 1.87, 0.316], [-4.858, 4.675, 0.316], [-6.478, -3.74, 2.296], [-1.619, 4.675, 2.296], [-4.858, -0.935, 2.296], [-6.478, 1.87, 2.296], [-1.619, -0.935, 2.296], [-3.239, 1.87, 2.296], [-4.858, 4.675, 2.296], [-4.858, -2.805, 2.929], [-6.478, 0.0, 2.929], [-3.239, 0.0, 2.929], [-4.858, 2.805, 2.929], [0.0, 0.0, 2.929], [-1.619, 2.805, 2.929], [-3.239, 5.61, 2.929], [-4.894, -2.8, 4.94], [-6.499, 0.032, 4.935], [-3.271, -0.02, 4.919], [-4.869, 2.817, 4.905], [0.028, 0.005, 4.936], [-1.587, 2.782, 4.953], [-3.254, 5.587, 4.973], [-6.454, -3.768, 5.686], [-1.614, 4.662, 5.352], [-4.893, -0.938, 5.533], [-6.453, 1.903, 5.714], [-1.621, -0.917, 5.46], [-3.257, 1.864, 5.45], [-4.905, 4.669, 5.527], [-6.596, 0.45, 7.766], [-1.387, 2.635, 7.815], [-6.566, -5.314, 7.843], [-3.404, 0.042, 7.941], [-4.998, 4.653, 7.569], [-5.084, 2.618, 7.813], [-3.288, 5.598, 7.953], [-3.217, 1.939, 7.446], [-1.548, 4.608, 8.1], [-7.801, 1.671, 9.213], [-1.741, -0.907, 7.457], [-5.052, -0.938, 7.565], [-5.213, -2.915, 7.867], [-7.74, -4.247, 9.459], [-1.681, 4.914, 10.194], [-6.428, 1.969, 10.48], [-3.018, 1.943, 10.215], [-4.755, 2.76, 9.913], [-3.449, 5.715, 10.076], [-4.955, -0.933, 10.332], [-1.55, -0.739, 9.91], [-5.08, -2.784, 9.955], [-5.026, 4.66, 10.084], [-6.588, -3.643, 10.865], [-3.389, 0.003, 10.061], [-6.465, -0.034, 11.218], [-1.869, 3.243, 11.386], [-7.245, 3.293, 11.647], [-6.447, -0.071, 12.988], [-2.168, 3.519, 13.093], [-7.141, 2.942, 13.307], [-7.557, 1.203, 13.575], [-3.19, 4.887, 13.693], [-4.832, 0.247, 13.623], [-7.018, -1.596, 13.726], [-5.484, 3.055, 13.995], [-4.341, -2.625, 13.837], [-0.121, 1.317, 14.054], [-2.789, 2.064, 13.878], [-2.07, -0.722, 14.205], [-3.809, -1.015, 14.419], [-4.782, 4.603, 14.568], [-2.498, 6.347, 14.631], [-4.448, 1.735, 14.62], [-5.972, -2.725, 14.746], [-1.703, 0.95, 14.843], [-3.091, 3.569, 16.753], [-1.48, 8.242, 16.865], [-4.787, -1.119, 16.798], [-3.877, 1.207, 16.897], [-5.535, -3.427, 17.09], [-2.265, 5.931, 17.024], [-1.474, 1.686, 17.108], [-4.691, 5.415, 16.91], [-6.309, 0.81, 17.052], [-2.334, -0.679, 17.885], [-5.532, 3.113, 17.85], [-0.718, 4.071, 17.818], [-0.125, 1.219, 19.204], [-3.354, 4.961, 19.148], [-4.951, 0.297, 19.156], [-2.848, 2.193, 19.171], [-4.408, -2.496, 19.145], [-1.217, 6.849, 19.197], [-0.654, 4.042, 20.508], [-2.286, -0.631, 20.566], [-5.536, 3.092, 20.557], [-1.468, 1.693, 21.28], [-4.71, 5.451, 21.243], [-6.326, 0.758, 21.257], [-5.524, -3.424, 21.241], [-2.283, 5.916, 21.297], [-3.896, 1.218, 21.26], [-1.466, 8.25, 21.909], [-3.093, 3.562, 21.796], [-4.723, -1.1, 21.896], [-5.798, 4.363, 23.284], [-0.807, 5.358, 23.337], [-2.544, 0.801, 23.439], [-0.38, 2.61, 23.378], [-3.678, 6.478, 23.378], [-5.206, 1.709, 23.397]]}, "structure_relaxed_in_r2scan": {"lattice_angstrom": [[-1.619, 8.415, 0.0], [-6.478, -5.61, 0.0], [0.599, -2.49, 40.103]], "species": ["Al", "Al", "Al", "Cu", "Cu", "Cu", "Cu", "Cu", "Cu", "Al", "Al", "Al", "O", "Al", "O", "Al", "Al", "O", "Al", "Al", "O", "O", "O", "O", "O", "O", "Zn", "Zn", "Zn", "Zn", "Zn", "Zn", "Zn", "O", "O", "O", "O", "O", "O", "O", "Zn", "Zn", "Zn", "Zn", "Zn", "Zn", "Zn", "O", "O", "O", "O", "O", "O", "O", "Zn", "Zn", "Zn", "Zn", "Zn", "Zn", "Zn", "O", "O", "O", "O", "O", "O", "O", "Zn", "Zn", "Zn", "Zn", "Zn", "Zn", "Zn", "O", "O", "O", "O", "O", "O", "O", "Zn", "Zn", "Zn", "Zn", "Zn", "Zn", "Zn", "O", "O", "O", "O", "O", "O", "O", "Zn", "Zn", "Zn", "Zn", "Zn", "Zn", "Zn", "O", "O", "O", "O", "O", "O", "O", "Zn", "Zn", "Zn", "Zn", "Zn", "Zn", "Zn", "Zn", "Zn", "Zn", "Zn", "O", "Zn", "Zn", "O", "O", "O", "O", "O", "Zn", "O", "Zn", "Zn", "Zn", "O", "O", "Zn", "Zn", "O", "Zn", "Zn", "O", "O", "O", "O", "Al", "Al", "Al", "O", "O", "O", "O", "O", "O", "O", "O", "O", "Al", "Al", "Al", "Al", "Al", "Al", "Al", "Al", "Al", "Cu", "Cu", "Cu", "Cu", "Cu", "Cu", "Al", "Al", "Al", "Al", "Al", "Al", "Al", "Al", "Al", "Al", "Al", "Al", "Cu", "Cu", "Cu", "Cu", "Cu", "Cu", "Al", "Al", "Al", "Al", "Al", "Al", "Al", "Al", "Al"], "cartesian_positions_angstrom": [[-3.497, 6.045, -15.6], [-6.774, -3.294, -15.528], [-5.184, 1.337, -15.502], [-1.149, -0.096, -14.802], [-3.621, -0.725, -14.782], [-6.024, -0.947, -14.689], [-4.396, 4.021, -14.534], [-6.732, 3.148, -14.533], [-1.911, 4.164, -14.327], [-7.612, 0.888, -14.131], [-2.693, 1.905, -14.022], [-4.594, -2.81, -13.751], [-1.666, 0.839, -12.831], [-3.451, 5.638, -12.744], [-3.995, 1.45, -12.772], [-5.119, 2.791, -12.621], [-6.409, -4.863, -12.49], [-5.86, -3.099, -12.391], [-3.182, -0.125, -12.42], [-7.058, -1.716, -12.173], [-6.492, -0.368, -10.943], [-3.313, 5.607, -10.891], [-4.995, 2.918, -10.827], [-1.487, 2.977, -10.8], [-6.404, -5.48, -10.791], [-3.278, -0.048, -10.645], [-3.188, 1.993, -10.276], [-6.495, 1.657, -10.259], [-1.543, -0.905, -10.131], [-5.167, 4.889, -10.121], [-4.822, -1.287, -10.051], [-1.778, 4.762, -9.958], [-6.179, -3.525, -9.996], [-6.48, 1.812, -8.302], [-3.222, 1.904, -8.298], [-1.593, -0.941, -8.195], [-4.844, 4.664, -8.158], [-4.851, -0.919, -8.105], [-1.642, 4.7, -8.069], [-6.481, -3.743, -8.082], [-4.864, 2.779, -7.595], [-3.219, 0.047, -7.572], [-8.056, 2.776, -7.532], [-1.644, 2.792, -7.495], [-6.458, 0.005, -7.479], [-4.832, -2.801, -7.452], [-3.286, 5.631, -7.456], [-4.853, -2.805, -5.505], [-6.472, 0.004, -5.526], [-3.226, 0.015, -5.592], [-4.863, 2.791, -5.612], [0.011, -0.008, -5.567], [-1.631, 2.805, -5.537], [-3.249, 5.618, -5.51], [-6.486, -3.746, -4.902], [-1.618, 4.678, -4.896], [-4.835, -0.922, -4.902], [-6.47, 1.876, -4.895], [-1.62, -0.916, -4.899], [-3.254, 1.871, -4.902], [-4.858, 4.645, -4.896], [-6.478, -3.74, -2.929], [-1.619, 4.675, -2.929], [-4.858, -0.935, -2.929], [-6.478, 1.87, -2.929], [-1.619, -0.935, -2.929], [-3.239, 1.87, -2.929], [-4.858, 4.675, -2.929], [-4.858, -2.805, -2.296], [-6.478, 0.0, -2.296], [-3.239, 0.0, -2.296], [-4.858, 2.805, -2.296], [0.0, 0.0, -2.296], [-1.619, 2.805, -2.296], [-3.239, 5.61, -2.296], [-4.858, -2.805, -0.316], [-6.478, 0.0, -0.316], [-3.239, 0.0, -0.316], [-4.858, 2.805, -0.316], [0.0, 0.0, -0.316], [-1.619, 2.805, -0.316], [-3.239, 5.61, -0.316], [-6.478, -3.74, 0.316], [-1.619, 4.675, 0.316], [-4.858, -0.935, 0.316], [-6.478, 1.87, 0.316], [-1.619, -0.935, 0.316], [-3.239, 1.87, 0.316], [-4.858, 4.675, 0.316], [-6.478, -3.74, 2.296], [-1.619, 4.675, 2.296], [-4.858, -0.935, 2.296], [-6.478, 1.87, 2.296], [-1.619, -0.935, 2.296], [-3.239, 1.87, 2.296], [-4.858, 4.675, 2.296], [-4.858, -2.805, 2.929], [-6.478, 0.0, 2.929], [-3.239, 0.0, 2.929], [-4.858, 2.805, 2.929], [0.0, 0.0, 2.929], [-1.619, 2.805, 2.929], [-3.239, 5.61, 2.929], [-4.903, -2.802, 4.93], [-6.505, 0.047, 4.937], [-3.281, -0.012, 4.914], [-4.886, 2.82, 4.901], [0.022, -0.004, 4.92], [-1.572, 2.78, 4.95], [-3.25, 5.588, 4.959], [-6.448, -3.79, 5.706], [-1.612, 4.66, 5.361], [-4.903, -0.933, 5.531], [-6.465, 1.918, 5.721], [-1.629, -0.917, 5.466], [-3.26, 1.877, 5.442], [-4.904, 4.678, 5.52], [-6.627, 0.452, 7.807], [-1.443, 2.648, 7.869], [-6.577, -5.304, 7.863], [-3.407, 0.041, 7.967], [-4.994, 4.668, 7.549], [-5.07, 2.656, 7.829], [-3.303, 5.593, 7.988], [-3.237, 1.929, 7.427], [-1.551, 4.609, 8.126], [-7.764, 1.705, 9.196], [-1.748, -0.904, 7.458], [-5.07, -0.921, 7.558], [-5.19, -2.9, 7.89], [-7.719, -4.244, 9.433], [-1.672, 4.86, 10.221], [-6.399, 1.945, 10.505], [-3.024, 1.919, 10.278], [-4.74, 2.77, 9.895], [-3.425, 5.706, 10.086], [-4.965, -0.928, 10.35], [-1.528, -0.756, 9.934], [-5.066, -2.782, 9.952], [-5.019, 4.663, 10.179], [-6.584, -3.642, 10.872], [-3.368, -0.012, 10.058], [-6.484, -0.025, 11.244], [-1.877, 3.199, 11.401], [-7.205, 3.296, 11.643], [-6.463, -0.067, 13.02], [-2.185, 3.513, 13.115], [-7.138, 2.937, 13.313], [-7.572, 1.209, 13.59], [-3.205, 4.879, 13.707], [-4.835, 0.256, 13.605], [-7.028, -1.606, 13.716], [-5.472, 3.056, 13.972], [-4.363, -2.616, 13.8], [-0.132, 1.304, 14.045], [-2.799, 2.052, 13.88], [-2.093, -0.72, 14.169], [-3.832, -1.015, 14.445], [-4.816, 4.628, 14.587], [-2.531, 6.353, 14.651], [-4.452, 1.731, 14.644], [-5.984, -2.735, 14.751], [-1.717, 0.936, 14.864], [-3.058, 3.577, 16.788], [-1.46, 8.242, 16.876], [-4.765, -1.108, 16.809], [-3.851, 1.215, 16.891], [-5.518, -3.427, 17.08], [-2.235, 5.931, 17.02], [-1.437, 1.698, 17.108], [-4.668, 5.426, 16.905], [-6.292, 0.823, 17.088], [-2.305, -0.672, 17.904], [-5.485, 3.128, 17.832], [-0.681, 4.07, 17.873], [-0.129, 1.213, 19.223], [-3.374, 4.967, 19.158], [-4.94, 0.325, 19.173], [-2.826, 2.195, 19.191], [-4.413, -2.508, 19.16], [-1.241, 6.86, 19.218], [-0.676, 4.034, 20.546], [-2.289, -0.619, 20.532], [-5.529, 3.095, 20.524], [-1.464, 1.704, 21.297], [-4.71, 5.458, 21.274], [-6.34, 0.769, 21.256], [-5.517, -3.427, 21.238], [-2.291, 5.898, 21.312], [-3.896, 1.218, 21.257], [-1.462, 8.253, 21.905], [-3.1, 3.554, 21.881], [-4.702, -1.092, 21.942], [-5.815, 4.36, 23.283], [-0.786, 5.319, 23.325], [-2.534, 0.82, 23.428], [-0.38, 2.626, 23.389], [-3.635, 6.526, 23.406], [-5.202, 1.706, 23.387]]}}, {"contact_face": "(100)", "contact_strains_percent": [1.2, -6.5], "area_angstrom2": 54.5, "formula": "Al40Cu16O62Zn53", "electron_barrier_eV": -0.35, "hole_barrier_eV": 2.85, "interface_energy_J_per_m2": -3.4, "rough_electron_barrier_at_the_opposite_face_eV": -0.57, "depth_of_the_deepest_atom_whose_bonding_differs_from_the_bulks_angstrom": 5.1, "k_mesh": [6, 4, 1], "largest_force_eV_per_angstrom": 0.067, "relaxation_settled": true, "thickest_mixed_layer_angstrom": 2.6, "contact_atoms": 56, "contact_atoms_over_3.6_angstrom_from_the_semiconductors": 31, "structure_from_the_learned_potential": {"lattice_angstrom": [[0.0, 5.61, 0.0], [-9.716, 0.0, 0.0], [-2.916, -1.088, 39.947]], "species": ["Al", "Al", "Al", "Al", "Cu", "Cu", "Cu", "Cu", "Al", "Al", "Al", "Al", "Al", "O", "Al", "Al", "O", "O", "O", "O", "O", "O", "Zn", "Zn", "Zn", "Zn", "Zn", "Al", "O", "O", "O", "O", "O", "O", "Zn", "Zn", "Zn", "Zn", "Zn", "Zn", "O", "O", "O", "O", "O", "O", "Zn", "Zn", "Zn", "Zn", "Zn", "Zn", "O", "O", "O", "O", "O", "O", "Zn", "Zn", "Zn", "Zn", "Zn", "Zn", "O", "O", "O", "O", "O", "O", "Zn", "Zn", "Zn", "Zn", "Zn", "Zn", "O", "O", "O", "O", "O", "O", "Zn", "Zn", "Zn", "Zn", "Zn", "Zn", "O", "O", "O", "O", "O", "O", "Zn", "Zn", "Zn", "Zn", "Zn", "Zn", "Zn", "Zn", "Zn", "O", "O", "O", "Zn", "O", "O", "O", "Zn", "Zn", "Zn", "O", "Zn", "Zn", "O", "Zn", "O", "O", "Zn", "Zn", "O", "Al", "O", "O", "Al", "O", "O", "O", "O", "Al", "O", "O", "Al", "Al", "Al", "Al", "Al", "Cu", "Cu", "Cu", "Cu", "Al", "Al", "Al", "Al", "Al", "Al", "Al", "Al", "Cu", "Cu", "Cu", "Cu", "Al", "Al", "Al", "Al", "Al", "Al", "Al", "Al", "Cu", "Cu", "Cu", "Cu", "Al", "Al", "Al", "Al"], "cartesian_positions_angstrom": [[-7.972, 2.965, -15.766], [-5.421, 4.998, -15.654], [-0.588, 4.928, -15.681], [-3.006, 3.22, -15.391], [-9.053, 1.075, -14.478], [-1.797, 1.055, -14.27], [-4.226, 1.295, -14.241], [-6.664, 1.701, -14.141], [-7.48, 4.873, -14.026], [-4.97, 3.496, -13.366], [-8.358, 2.784, -12.707], [-0.321, 5.372, -12.687], [-1.966, 2.938, -12.647], [-0.273, 3.554, -12.649], [-3.135, 5.424, -12.558], [-5.774, 0.246, -12.47], [-8.12, 2.784, -10.883], [-0.023, 0.018, -10.885], [-6.354, 0.086, -10.749], [-1.875, 2.678, -10.742], [-3.234, 0.182, -10.646], [-4.743, 2.721, -10.491], [-8.045, 4.723, -10.247], [-0.047, 1.876, -10.161], [-1.608, 4.653, -10.118], [-6.492, 1.958, -10.082], [-4.82, 4.61, -10.065], [-3.303, 1.858, -10.016], [-8.092, 4.682, -8.28], [-3.212, 1.848, -8.239], [-0.008, 1.872, -8.226], [-1.607, 4.66, -8.188], [-6.505, 1.88, -8.137], [-4.847, 4.683, -8.117], [-9.685, 5.61, -7.533], [-8.121, 2.836, -7.519], [-6.5, 5.609, -7.509], [-4.884, 2.803, -7.489], [-1.588, 2.802, -7.486], [-3.218, 5.576, -7.469], [-6.484, 0.0, -5.557], [-8.107, 2.814, -5.569], [-3.231, 0.004, -5.539], [-4.854, 2.801, -5.55], [0.003, 0.003, -5.585], [-1.621, 2.805, -5.556], [-8.101, 4.677, -4.885], [0.004, 1.864, -4.886], [-4.865, 4.677, -4.886], [-6.489, 1.871, -4.891], [-1.606, 4.677, -4.883], [-3.24, 1.873, -4.876], [-8.097, 4.675, -2.929], [0.0, 1.87, -2.929], [-4.858, 4.675, -2.929], [-6.478, 1.87, -2.929], [-1.619, 4.675, -2.929], [-3.239, 1.87, -2.929], [-6.478, 0.0, -2.296], [-8.097, 2.805, -2.296], [-3.239, 0.0, -2.296], [-4.858, 2.805, -2.296], [0.0, 0.0, -2.296], [-1.619, 2.805, -2.296], [-6.478, 0.0, -0.316], [-8.097, 2.805, -0.316], [-3.239, 0.0, -0.316], [-4.858, 2.805, -0.316], [0.0, 0.0, -0.316], [-1.619, 2.805, -0.316], [-8.097, 4.675, 0.316], [0.0, 1.87, 0.316], [-4.858, 4.675, 0.316], [-6.478, 1.87, 0.316], [-1.619, 4.675, 0.316], [-3.239, 1.87, 0.316], [-8.097, 4.675, 2.296], [0.0, 1.87, 2.296], [-4.858, 4.675, 2.296], [-6.478, 1.87, 2.296], [-1.619, 4.675, 2.296], [-3.239, 1.87, 2.296], [-6.478, 0.0, 2.929], [-8.097, 2.805, 2.929], [-3.239, 0.0, 2.929], [-4.858, 2.805, 2.929], [0.0, 0.0, 2.929], [-1.619, 2.805, 2.929], [-6.523, 0.031, 4.893], [-8.097, 2.801, 4.997], [-3.215, 0.017, 4.896], [-4.856, 2.833, 4.907], [0.016, -0.033, 4.958], [-1.619, 2.768, 4.936], [-8.08, 4.672, 5.527], [-0.014, 1.833, 5.525], [-4.863, 4.694, 5.644], [-6.431, 1.887, 5.524], [-1.626, 4.641, 5.477], [-3.271, 1.886, 5.53], [-6.136, -0.194, 7.625], [-3.481, -0.158, 7.613], [-8.082, 2.702, 7.941], [-9.721, 1.786, 7.575], [-1.696, 4.609, 7.506], [-6.418, 1.805, 7.615], [-4.853, 2.861, 8.229], [-8.014, 4.647, 7.842], [-3.293, 1.828, 7.591], [-4.753, 4.739, 8.937], [-1.644, 2.742, 8.112], [-0.11, 5.518, 8.152], [-7.878, 4.81, 10.158], [-1.63, 2.477, 10.12], [-6.553, 1.303, 10.484], [-3.299, 1.58, 10.486], [-4.988, 2.43, 10.372], [-5.126, 4.438, 10.779], [-9.839, 5.292, 10.181], [-8.09, 2.86, 10.717], [-9.798, 1.503, 10.819], [-1.595, 4.224, 10.98], [-3.162, -0.177, 11.306], [-8.228, 2.951, 12.507], [-2.07, 3.246, 12.858], [-9.086, 1.449, 12.73], [-3.334, -0.035, 13.057], [-4.301, 1.406, 13.392], [-6.667, 2.897, 13.288], [-9.166, 4.281, 13.221], [-4.447, 4.304, 13.539], [-3.432, 2.858, 13.954], [-1.815, -0.004, 13.979], [-6.831, 0.104, 13.916], [-8.621, 0.25, 13.926], [-1.003, 3.925, 14.12], [-5.901, 1.568, 14.281], [-6.022, 4.2, 14.414], [-1.207, 0.928, 15.42], [-2.34, 2.905, 16.137], [-9.592, 2.902, 16.132], [-4.779, 2.761, 16.192], [-7.136, 2.776, 16.275], [-8.513, 0.744, 16.912], [-3.498, 0.879, 17.238], [-5.961, 4.842, 17.207], [-1.158, 4.725, 17.353], [-1.089, 2.004, 18.205], [-5.962, 2.046, 18.336], [-8.397, 3.695, 18.189], [-3.566, 3.736, 18.186], [-2.339, 0.075, 19.334], [-7.196, 0.062, 19.238], [-9.588, 0.084, 19.235], [-4.766, 0.048, 19.306], [-3.589, 2.048, 20.269], [-8.355, 2.035, 20.291], [-1.097, 3.739, 20.281], [-5.984, 3.776, 20.392], [-3.55, 4.87, 21.41], [-8.401, 4.88, 21.372], [-1.095, 0.936, 21.301], [-5.985, 0.918, 21.35], [-4.772, 2.858, 22.393], [-9.58, 2.864, 22.297], [-2.347, 2.858, 22.286], [-7.164, 2.875, 22.403], [-5.956, 4.903, 23.514], [-1.055, 4.796, 23.362], [-3.607, 0.958, 23.536], [-8.346, 0.98, 23.542]]}, "structure_relaxed_in_r2scan": {"lattice_angstrom": [[0.0, 5.61, 0.0], [-9.716, 0.0, 0.0], [-2.867, -1.24, 39.81]], "species": ["Al", "Al", "Al", "Al", "Cu", "Cu", "Cu", "Cu", "Al", "Al", "Al", "Al", "Al", "O", "Al", "Al", "O", "O", "O", "O", "O", "O", "Zn", "Zn", "Zn", "Zn", "Zn", "Al", "O", "O", "O", "O", "O", "O", "Zn", "Zn", "Zn", "Zn", "Zn", "Zn", "O", "O", "O", "O", "O", "O", "Zn", "Zn", "Zn", "Zn", "Zn", "Zn", "O", "O", "O", "O", "O", "O", "Zn", "Zn", "Zn", "Zn", "Zn", "Zn", "O", "O", "O", "O", "O", "O", "Zn", "Zn", "Zn", "Zn", "Zn", "Zn", "O", "O", "O", "O", "O", "O", "Zn", "Zn", "Zn", "Zn", "Zn", "Zn", "O", "O", "O", "O", "O", "O", "Zn", "Zn", "Zn", "Zn", "Zn", "Zn", "Zn", "Zn", "Zn", "O", "O", "O", "Zn", "O", "O", "O", "Zn", "Zn", "Zn", "O", "Zn", "Zn", "O", "Zn", "O", "O", "Zn", "Zn", "O", "Al", "O", "O", "Al", "O", "O", "O", "O", "Al", "O", "O", "Al", "Al", "Al", "Al", "Al", "Cu", "Cu", "Cu", "Cu", "Al", "Al", "Al", "Al", "Al", "Al", "Al", "Al", "Cu", "Cu", "Cu", "Cu", "Al", "Al", "Al", "Al", "Al", "Al", "Al", "Al", "Cu", "Cu", "Cu", "Cu", "Al", "Al", "Al", "Al"], "cartesian_positions_angstrom": [[-7.956, 3.084, -15.66], [-5.457, 5.096, -15.543], [-0.614, 5.03, -15.642], [-3.045, 3.222, -15.356], [-9.11, 1.17, -14.421], [-1.823, 1.103, -14.21], [-4.222, 1.316, -14.228], [-6.681, 1.551, -14.29], [-7.584, 4.967, -13.972], [-5.27, 3.412, -13.457], [-8.283, 2.803, -12.726], [-0.333, 5.393, -12.655], [-1.89, 2.954, -12.619], [-0.212, 3.585, -12.606], [-3.179, 5.324, -12.594], [-5.752, 0.202, -12.505], [-8.081, 2.762, -10.888], [-0.028, 0.016, -10.856], [-6.338, 0.083, -10.774], [-1.859, 2.654, -10.73], [-3.236, 0.16, -10.648], [-4.727, 2.713, -10.439], [-8.032, 4.711, -10.277], [-0.021, 1.881, -10.169], [-1.626, 4.642, -10.122], [-6.475, 1.94, -10.078], [-4.814, 4.607, -10.069], [-3.29, 1.834, -10.016], [-8.076, 4.67, -8.297], [-3.194, 1.829, -8.236], [0.007, 1.864, -8.224], [-1.599, 4.644, -8.185], [-6.497, 1.867, -8.125], [-4.841, 4.677, -8.112], [-9.673, 5.597, -7.554], [-8.11, 2.832, -7.525], [-6.494, 5.597, -7.513], [-4.865, 2.791, -7.508], [-1.576, 2.788, -7.491], [-3.207, 5.566, -7.471], [-6.479, -0.006, -5.548], [-8.101, 2.811, -5.562], [-3.225, -0.002, -5.53], [-4.846, 2.794, -5.552], [0.01, -0.002, -5.586], [-1.615, 2.798, -5.548], [-8.097, 4.674, -4.895], [0.011, 1.859, -4.899], [-4.859, 4.669, -4.9], [-6.481, 1.868, -4.906], [-1.596, 4.673, -4.897], [-3.234, 1.868, -4.888], [-8.097, 4.675, -2.929], [0.0, 1.87, -2.929], [-4.858, 4.675, -2.929], [-6.478, 1.87, -2.929], [-1.619, 4.675, -2.929], [-3.239, 1.87, -2.929], [-6.478, 0.0, -2.296], [-8.097, 2.805, -2.296], [-3.239, 0.0, -2.296], [-4.858, 2.805, -2.296], [0.0, 0.0, -2.296], [-1.619, 2.805, -2.296], [-6.478, 0.0, -0.316], [-8.097, 2.805, -0.316], [-3.239, 0.0, -0.316], [-4.858, 2.805, -0.316], [0.0, 0.0, -0.316], [-1.619, 2.805, -0.316], [-8.097, 4.675, 0.316], [0.0, 1.87, 0.316], [-4.858, 4.675, 0.316], [-6.478, 1.87, 0.316], [-1.619, 4.675, 0.316], [-3.239, 1.87, 0.316], [-8.097, 4.675, 2.296], [0.0, 1.87, 2.296], [-4.858, 4.675, 2.296], [-6.478, 1.87, 2.296], [-1.619, 4.675, 2.296], [-3.239, 1.87, 2.296], [-6.478, 0.0, 2.929], [-8.097, 2.805, 2.929], [-3.239, 0.0, 2.929], [-4.858, 2.805, 2.929], [0.0, 0.0, 2.929], [-1.619, 2.805, 2.929], [-6.531, 0.028, 4.885], [-8.107, 2.803, 4.959], [-3.221, 0.017, 4.895], [-4.857, 2.836, 4.9], [0.006, -0.032, 4.932], [-1.625, 2.773, 4.923], [-8.095, 4.67, 5.574], [-0.012, 1.835, 5.532], [-4.882, 4.695, 5.627], [-6.448, 1.89, 5.529], [-1.623, 4.645, 5.502], [-3.271, 1.889, 5.549], [-6.191, -0.18, 7.659], [-3.474, -0.157, 7.626], [-8.097, 2.677, 8.009], [-9.737, 1.778, 7.56], [-1.693, 4.605, 7.523], [-6.426, 1.817, 7.593], [-4.863, 2.815, 8.283], [-8.054, 4.609, 7.716], [-3.291, 1.824, 7.599], [-4.774, 4.7, 8.893], [-1.637, 2.74, 8.15], [-0.095, 5.516, 8.193], [-7.894, 4.887, 10.252], [-1.639, 2.495, 10.153], [-6.574, 1.317, 10.479], [-3.308, 1.627, 10.568], [-5.01, 2.438, 10.363], [-5.124, 4.482, 10.776], [-9.875, 5.316, 10.208], [-8.084, 2.965, 10.766], [-9.779, 1.527, 10.862], [-1.591, 4.243, 11.037], [-3.161, -0.149, 11.332], [-8.225, 3.025, 12.546], [-2.066, 3.328, 12.896], [-9.074, 1.518, 12.767], [-3.328, -0.001, 13.081], [-4.279, 1.469, 13.364], [-6.661, 2.96, 13.315], [-9.163, 4.366, 13.246], [-4.434, 4.368, 13.63], [-3.42, 2.907, 14.007], [-1.819, 0.061, 14.014], [-6.822, 0.157, 13.938], [-8.627, 0.332, 13.996], [-0.984, 3.983, 14.176], [-5.873, 1.623, 14.262], [-6.028, 4.242, 14.464], [-1.207, 0.887, 15.508], [-2.332, 2.881, 16.162], [-9.585, 2.872, 16.135], [-4.776, 2.74, 16.214], [-7.158, 2.82, 16.261], [-8.486, 0.796, 17.023], [-3.496, 0.913, 17.354], [-5.936, 4.704, 17.339], [-1.137, 4.672, 17.352], [-1.086, 1.94, 18.181], [-5.976, 1.984, 18.31], [-8.398, 3.662, 18.222], [-3.538, 3.694, 18.257], [-2.317, 0.025, 19.354], [-7.194, 0.041, 19.222], [-9.586, 0.045, 19.23], [-4.752, 0.034, 19.321], [-3.552, 1.978, 20.272], [-8.35, 1.976, 20.29], [-1.112, 3.71, 20.27], [-5.95, 3.744, 20.334], [-3.556, 4.806, 21.385], [-8.362, 4.826, 21.321], [-1.059, 0.917, 21.292], [-5.974, 0.896, 21.326], [-4.754, 2.804, 22.326], [-9.565, 2.868, 22.247], [-2.313, 2.817, 22.254], [-7.146, 2.856, 22.35], [-5.93, 4.821, 23.43], [-1.034, 4.785, 23.298], [-3.555, 0.914, 23.448], [-8.309, 0.937, 23.4]]}}], "notes_on_the_results": {"notes": ["in cells 1 and 2 one or more of the contact's atoms have at least four O neighbours, as in their oxide, which the mixed layer's thickness can miss; the barrier is that of this reacted interface", "in cells 1 and 2 the two interfaces together hold much more O than the semiconductor's formula gives, as the search could add and remove atoms; a real contact with less O to draw on could have another barrier", "at electron barriers under 0.37 eV the Fermi level is inside r²SCAN's own conduction band, whose electrons may hold the barrier up", "in 1 of its 2 cells the two crystals have mixed, so the interface isn't abrupt: the barrier there is that of the mixed layer found, and not of the contact's own crystal and face, and the interface energy includes the heat of that reaction, as far as this thin cell and short search let it go", "the search could add or remove atoms at the chemical potentials given, as if from a reservoir, and the interface energy includes what that gained; had the two crystals been their only source, with pure elements left over, the same cells would give −1.18 J/m², or less if those elements reacted in turn"]}, "run_times": ["structure search with the learned potential PET-MAD, 4 runs (140 to 199 atoms): 621 to 1,060 s each on 16 vCPUs (AMD EPYC).", "r²SCAN relaxation in our DFT code, 2 runs (171 to 199 atoms): 131 to 169 s each on 16 vCPUs (AMD EPYC).", "r²SCAN single point in our DFT code (199 atoms): 1,957 s on 16 vCPUs (Intel Xeon).", "r²SCAN single point in our DFT code (171 atoms): 262 s on 16 vCPUs (AMD EPYC)."]}